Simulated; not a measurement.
{"formula": "Dy5Mo2O12", "space_group": "C2", "property": "altermagnetism and spin splitting", "method": {"name": "r²SCAN+U (U = 2.7 eV on Mo)", "program": "our DFT code", "known_error": "Its classing of a given order agreed with a second analysis for all 137 antiferromagnets in our tests, so it is as sure as the calculated order and structure."}, "notes": ["The class leaves out the moments of the 4f electrons that are held in the core, and so holds only while those have no order of their own.", "The remaining notes are on the crystal's structure and ground state.", "Dy is calculated as trivalent, with its 4f electrons held in the core, so their moment and levels are left out. Its PAW file is pslibrary's, regenerated with an added f projector that was set by agreement with VASP.", "The gap in r²SCAN+U may be too narrow, but a U on Mo or W can also open a gap in a crystal that is really a metal.", "r²SCAN+U can choose the wrong magnetic order, or give one to a crystal that really has none.", "With a U, an order of the d orbitals can distort a crystal far more than it really does."], "caution": "The crystal's structure or ground state is in some doubt; see the notes after the results.", "structure": {"cell": {"a": 12.243, "b": 5.747, "c": 7.478, "beta": 107.97}, "sites": [["Dy", "2a", 0, 0, 0], ["Dy", "4c", 0.1866, 0.5044, 0.3231], ["Dy", "4c", 0.1951, 0.5001, 0.861], ["Mo", "2b", 0, 0.2391, 0.5], ["Mo", "2b", 0, 0.7944, 0.5], ["O", "4c", 0.0003, 0.5133, 0.6835], ["O", "4c", 0.0005, 0.0146, 0.2972], ["O", "4c", 0.1534, 0.7503, 0.0728], ["O", "4c", 0.1563, 0.2545, 0.0772], ["O", "4c", 0.1592, 0.7504, 0.582], ["O", "4c", 0.1687, 0.2665, 0.5839]], "relaxed_in": "r²SCAN+U (U = 2.7 eV on Mo)", "starting_structure": "a calculated one from the Materials Project"}, "values": {"is_altermagnet_without_4f_moments": false, "largest_spin_moment_within_a_sphere_without_4f_moments_μB": 0.72}, "ground_state": {"method": "r²SCAN+U", "program": "our DFT code", "energy_above_hull_meV_per_atom": 0, "magnetic_order_without_4f_moments": "antiferromagnetic"}, "notes_on_the_results": {"notes": ["In the calculated order, spins are opposed in all of the Mo1–Mo1 pairs at 5.75 Å and in half at 6.76 Å. An element's sites are numbered as they come in the structure. The real crystal's pattern can be another.", "It isn't an altermagnet, since a translation takes one spin's atoms to the other's, which makes the two spins' bands the same at every k-point. None of the orders that were searched is one.", "The remaining notes are on the crystal's structure and ground state.", "The crystal's relaxation began in space group C2/m with 19 atoms in the primitive cell, and didn't keep that symmetry.", "A U works against bonds between atoms of Mo or W, and favours moments in their place: in our tests with r²SCAN, it removed the pairs of MoO₂'s measured structure, and took the real La₂Mo₂O₇ from 9 to 67 meV per atom above the hull. Here such atoms have moments and lie near enough to bond, so those moments, the structure and any gap may be false."]}}